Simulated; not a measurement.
{"formula": "Ni6IrZn2", "space_group": "C2/m", "property": "plasma frequency and Fermi velocity", "method": {"name": "r²SCAN", "program": "The DFT code and BoltzTraP2 26.3.1", "known_error": "In our tests on 28 metals, its plasma frequencies missed the measured ones by 13% in the median and were mostly too high, most of all in the magnets Fe and FeSn, at 1.7 and 2.6 times the measured."}, "notes": ["BoltzTraP2 interpolated the bands from 1385 irreducible k-points. The sums over the Fermi surface are at 300 K, without spin–orbit coupling. The plasma frequency is Drude's, unscreened. All electrons are taken to have one mean free path λ, which isn't calculated. Correlations that make electrons heavier are left out.", "These are the figures of the magnetic order that is given, and can change much with that order."], "caution": "The crystal's structure or ground state is in some doubt; see the notes after the results.", "values": {"plasma_frequency_eV": 3.78, "rms_fermi_velocity_1e5_m_per_s": 2.68, "resistivity_times_mean_free_path_1e-16_ohm_m2": 10.5, "lowest_plasma_frequency_eV": 2.81, "highest_plasma_frequency_eV": 4.84, "resistivity_times_mean_free_path_along_best_axis_1e-16_ohm_m2": 6.23, "resistivity_times_mean_free_path_along_worst_axis_1e-16_ohm_m2": 19.7}, "structure": {"cell": {"a": 8.283, "b": 2.551, "c": 9.967, "beta": 95.12}, "sites": [["Ni", "4i", 0.1393, 0, 0.4309], ["Ni", "4i", 0.2852, 0, 0.1101], ["Ni", "4i", 0.4314, 0, 0.782], ["Ir", "2a", 0, 0, 0], ["Zn", "4i", 0.1451, 0, 0.6741]], "relaxed_in": "r²SCAN", "starting_structure": "a calculated one from the Alexandria database"}, "ground_state": {"method": "r²SCAN", "program": "dft", "energy_above_hull_meV_per_atom": 87, "magnetic_order": "antiferromagnetic", "kind_of_order_is_decided_in_this_method": false}, "notes_on_the_results": {"notes": ["The plasma frequency is 4.84 eV along b, 3.40 at 12° from the normal to the ab plane and 2.81 at 12° from a, with a root mean square of 3.78. On their own k-mesh, these sums have 0.89 states per eV and atom at the Fermi level.", "The resistivity times λ is 6.23 × 10⁻¹⁶ Ω m² along b, 13.3 at 16° from the normal to the ab plane and 19.7 at 16° from a, with a harmonic mean of 10.5.", "The remaining notes are on the crystal's structure and ground state.", "The magnetic order is undecided, since the lowest states are too close to rank with confidence. DFT often gives a metal weak moments that the real one lacks, so this one's may not be real."]}, "run_times": {"this_property": ["r²SCAN single point with band energies, 8 runs (9 atoms, 900 k-points, spin-polarised): from 36 s (bands at 283 k-points) to 70 s (bands at 461 k-points) on 16 vCPUs, summing to 7.0 min.", "BoltzTraP2, band interpolation and Boltzmann transport, 3 runs (9 atoms, 22 bands): from 7 s (202 irreducible k-points) to 14 s (1,385 irreducible k-points) on 4 vCPUs (AMD EPYC), summing to 29 s.", "Together these used 1.9 vCPU-hours."]}}